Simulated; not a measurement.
{"formula": "LiTaO3", "space_group": "Pnma", "property": "core-level shift in X-ray photoemission", "of": {"line": "O 1s", "reference": "IrO₂, in space group 136"}, "method": {"name": "r²SCAN without spin–orbit coupling, with a core electron taken out of one atom in a supercell of 80 atoms, and the valence electrons relaxed (ΔSCF). Our own script subtracts the reference crystal's result", "program": "VASP 6.6.1, with our DFT code and pydefect 0.10.1 for a charged supercell's images", "known_error": "In our tests on 16 lines of oxides with a gap, 11 shifts were 0.4 to 1.5 eV above the measured ones, by 1.1 on average, and the others, which were Ti's and those of the narrow-gap Bi₂O₂Se, were up to 0.8 below them."}, "notes": ["The hole leaves the supercell charged. The screening part includes a correction of +0.49 eV for its periodic images, with the electrons' permittivity of 3.5 to 5.4 that our DFT code gives in r²SCAN.", "Counted from the valence band's top, as the known error's measurements of such crystals are too, a shift tells as much of that top as of the atom's charge. Counted from the Fermi level, as most spectra are, the line would lie higher by up to that top's real distance from the conduction band. The top is r²SCAN's, whose error differs between kinds of state, so a small shift between two crystals with unlike tops may be the functional's.", "The sites of O are numbered as the structure lists them, and a value without a site is the mean over its atoms.", "A positive shift is a higher binding energy than the reference's. The initial-state part is from the level's depth in the ground state, and the screening part is positive where the hole is screened less well than in the reference. Satellites, vibrations and surfaces are left out.", "The level's depth is from the crystal's own cell, and the screening part from two runs of the supercell with the same settings, with the hole and without. There the hole's atom is a species of its own, and the others may have softer PAW files.", "The reference was calculated at its measured structure.", "The remaining notes are on the crystal's structure and ground state.", "In a wide-gap oxide of Ti, V, Nb, Ta, Mo or W, the gap in r²SCAN is typically 0 to 15% below the measured edge of absorption, by our tests."], "structure": {"cell": {"a": 5.076, "b": 8.499, "c": 4.702}, "sites": [["Li", "4a", 0, 0, 0], ["Ta", "4c", 0.0564, 0.25, 0.4431], ["O", "4c", 0.3917, 0.25, 0.6924], ["O", "8d", 0.2022, 0.6023, 0.7068]], "relaxed_in": "r²SCAN", "starting_structure": "a calculated one from the Materials Project"}, "values": {"binding_energy_from_the_valence_band_top_eV": 528.26, "binding_energy_shift_eV": -1.74, "initial_state_part_eV": -3.31, "screening_part_eV": 1.58, "binding_energy_from_the_valence_band_top_by_site_eV": {"O1": 528.08, "O2": 528.36}, "binding_energy_shift_by_site_eV": {"O1": -1.92, "O2": -1.64}, "initial_state_part_by_site_eV": {"O1": -3.43, "O2": -3.25}, "screening_part_by_site_eV": {"O1": 1.51, "O2": 1.61}, "counted_from": "the valence band's top", "reference_counted_from": "the Fermi level"}, "ground_state": {"method": "r²SCAN", "program": "our DFT code", "energy_above_hull_meV_per_atom": 111, "magnetic_order": "none"}, "notes_on_the_results": {"notes": ["The remaining notes are on the crystal's structure and ground state.", "The crystal lies 111 meV per atom above another structure of this formula, a measured one (COD 2101846) in space group R3c."]}, "run_times": {"this_property": ["Our DFT code, r²SCAN DFPT permittivity and Born charges with their ground state (20 atoms, 48 k-points, further k-points of its own for the field's response): 10 s on 16 vCPUs (AMD EPYC).", "pydefect, image-charge correction: 1 s on 4 vCPUs (AMD EPYC).", "Its runs, timed or not, include those on its reference."]}}